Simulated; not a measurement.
{"formula": "BaIrSn3", "space_group": "I4mm", "property": "plasma frequency and Fermi velocity", "method": {"name": "r²SCAN", "program": "The DFT code and BoltzTraP2 26.3.1", "known_error": "In our tests on 28 metals, its plasma frequencies missed the measured ones by 13% in the median and were mostly too high, most of all in the magnets Fe and FeSn, at 1.7 and 2.6 times the measured."}, "notes": ["BoltzTraP2 interpolated the bands from 380 irreducible k-points. The sums over the Fermi surface are at 300 K, without spin–orbit coupling. The plasma frequency is Drude's, unscreened. All electrons are taken to have one mean free path λ, which isn't calculated. Correlations that make electrons heavier are left out."], "structure": {"cell": {"a": 4.892, "c": 11.143}, "sites": [["Ba", "2a", 0, 0, 0], ["Ir", "2a", 0, 0, 0.3438], ["Sn", "2a", 0, 0, 0.5754], ["Sn", "4b", 0, 0.5, 0.2494]], "relaxed_in": "r²SCAN", "starting_structure": "a calculated one, made by putting other elements into a structure from the Materials Project or the Crystallography Open Database and relaxing it with the learned potential PET-OMat"}, "values": {"plasma_frequency_eV": 3.51, "rms_fermi_velocity_1e5_m_per_s": 6.07, "resistivity_times_mean_free_path_1e-16_ohm_m2": 25.3, "lowest_plasma_frequency_eV": 3.19, "highest_plasma_frequency_eV": 4.08, "resistivity_times_mean_free_path_along_best_axis_1e-16_ohm_m2": 19.1, "resistivity_times_mean_free_path_along_worst_axis_1e-16_ohm_m2": 30.3}, "ground_state": {"method": "r²SCAN", "program": "dft", "energy_above_hull_meV_per_atom": 0, "magnetic_order": "none"}, "notes_on_the_results": {"notes": ["The plasma frequency is 3.19 eV in the ab plane and 4.08 along c, with a root mean square of 3.51. On their own k-mesh, these sums have 0.34 states per eV and atom at the Fermi level.", "The resistivity times λ is 30.3 × 10⁻¹⁶ Ω m² in the ab plane and 19.1 along c, with a harmonic mean of 25.3."]}, "run_times": {"this_property": ["r²SCAN single point with band energies, 2 runs (5 atoms, 400 k-points): 25 s (bands at 66 k-points) and 37 s (bands at 153 k-points) on 4 vCPUs (AMD EPYC).", "r²SCAN single point with band energies, 3 runs (5 atoms, 400 k-points): from 19 s to 22 s (both of those: bands at 320 k-points) on 16 vCPUs (AMD EPYC), summing to 62 s.", "BoltzTraP2, band interpolation and Boltzmann transport, 3 runs (5 atoms, 4 bands): from 4 s (66 irreducible k-points) to 5 s (380 irreducible k-points) on 4 vCPUs (AMD EPYC), summing to 13 s.", "Together these used 22 vCPU-minutes."]}}